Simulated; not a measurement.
{"material": "amorphous Ta₀.₆Si₀.₄O₂.₃ on Si₃Ge", "family": "amorphous insulators on silicon, germanium and other cubic channels", "design": {"channel": "Si3Ge", "host": "Ta", "guest": "Si", "share": 0.4, "nitrogen": 0}, "what": "one periodic stack of amorphous Ta₀.₆Si₀.₄O₂.₃ and Si₃Ge(001), with two interfaces", "formula": "Ta22Ge24O101Si79", "method": "A stack is periodic, with two abrupt interfaces on Si₃Ge(001), and has no native oxide, interlayer, hydrogen or fixed charge. The insulator has just enough extra anions to take the electrons of the faces' cut bonds. The channel is an unstrained, ordered cell of eight atoms, and not a random alloy. The insulator was melted and quenched between the faces by the learned potential PET-MAD, with every mass set to 25 u, under restraints that keep the channel whole, its back bonds free of anions, the anions apart and the film unpolarised. Then r²SCAN relaxed it for up to about eight steps at one k-point, with the channel's inner planes held, and lined up the two sides by the potentials at their atoms. The insulator's edges are medians over 6 cells of the glass alone, which PET-MAD quenched and r²SCAN relaxed. They are from PBE0 with 1/ε∞ of exact exchange, in one snapshot of PET-MAD's zero-point and 300 K vibrations. The channel's edges are HSE06's at r²SCAN's lattice, with the valence edge raised as spin–orbit coupling raises r²SCAN's. The code is our DFT code, but for the channel's lattice and spin–orbit shift and the glass's ε∞, which are VASP's.", "check_against_measurements": {"summary": "This method failed its check, against internal photoemission from one group on 12 channels and photoemission from seven groups on silicon. Between channels, a change in the insulator's conduction edge over the channel's valence edge was 0.68 eV off (root mean square), where 0.5 was allowed and predicting no change gives 0.70. A change of insulator was 0.69 eV off for electrons, against 0.64, and 0.87 for holes, against 0.92. Without silica, both were about twice as far off as predicting no change. Against internal photoemission, the conduction edges of insulators other than silica lay 0.5 eV too low on silicon, on average, and 0.5 eV too high on germanium. Barriers for holes were 0.7 eV too high on average, and Al₂O₃'s and HfO₂'s on silicon 0.9 to 2.3 eV too high. Nine of the alloy channels weren't compared, SiGe among them. The channel's gap, which the barrier for electrons subtracts, is unchecked, as are the density, the permittivity and the bonds.", "properties": {}}, "caveats": ["The potential feels no long-range field, and it sets where the ions near the interface end up, and so the interface's dipole. Melting eight pairs again in r²SCAN moved their mean barriers by up to 0.7 eV, and the standard errors leave that out.", "A stack has a gap if r²SCAN gives it over 0.3 eV at its one k-point. The others are averaged in, and the mean is unsound if they are the majority.", "By our own rule, a cell is partly crystallised if its cations' strongest Bragg peak is over half a perfect crystal's. Glassy ones have 0.15 to 0.4 of it, and some lie between.", "The hybrid's gaps of these glasses can miss those of real films by about 2 eV either way. Silica's is 9.9 eV against a measured 8.9 (Afanas'ev and Stesmans, 2000)."], "against_photoemission": "This very pair wasn't compared. In the check's Ta₂O₅ on Si, the barrier for holes is 0.53 eV above one group's measured value. This design may miss by another amount.", "this_stack": {"electron_barrier_ev": 1.469, "hole_barrier_ev": 3.997, "r2scan_gap_at_one_k_point_ev": 0.905}, "mean_of_all_stacks": {"electron_barrier_ev": 1.189, "hole_barrier_ev": 4.275, "percent_with_a_gap": 100.0}, "partly_crystallised": false, "strongest_bragg_peak_of_the_cations": 0.212, "mean_atom_of_the_channel_faces": {"bonds_to_insulator_anions": 2.062, "bonds_to_insulator_cations": 0.0, "bonds_along_the_face": 0.0, "share_with_under_four_bonds": 0.0}, "largest_force_left_ev_angstrom": 0.089, "quench_ps": 13.8, "structure_from_learned_potential": {"lattice_angstrom": [[10.99, 0.0, 0.0], [0.0, 10.99, 0.0], [0.0, 0.0, 33.994]], "sites_fractional": [["Si", 0.9898, 0.0078, 0.4068], ["Si", 0.2904, 0.2814, 0.4009], ["Si", 0.0221, 0.5338, 0.4097], ["Si", 0.2388, 0.7287, 0.4077], ["Si", 0.5149, 0.0172, 0.4004], ["Si", 0.7281, 0.2149, 0.406], ["Si", 0.4892, 0.5079, 0.4132], ["Si", 0.6983, 0.723, 0.4042], ["Ge", 0.1191, 0.3758, 0.3687], ["Si", 0.3809, 0.1329, 0.3612], ["Ge", 0.1259, 0.8779, 0.3693], ["Si", 0.3749, 0.6219, 0.3658], ["Ge", 0.6206, 0.3764, 0.3715], ["Si", 0.8687, 0.1207, 0.3631], ["Ge", 0.6115, 0.8673, 0.3608], ["Si", 0.8727, 0.6347, 0.3696], ["Si", 0.9978, 0.2491, 0.3252], ["Ge", 0.2502, 0.0002, 0.3245], ["Si", 0.9987, 0.7533, 0.3261], ["Ge", 0.2468, 0.499, 0.3245], ["Si", 0.5083, 0.2557, 0.3234], ["Ge", 0.7467, 0.9954, 0.3223], ["Si", 0.4895, 0.7428, 0.322], ["Ge", 0.7523, 0.4991, 0.3274], ["Si", 0.1236, 0.1264, 0.2829], ["Si", 0.3764, 0.3736, 0.2829], ["Si", 0.1236, 0.6264, 0.2829], ["Si", 0.3764, 0.8736, 0.2829], ["Si", 0.6236, 0.1264, 0.2829], ["Si", 0.8764, 0.3736, 0.2829], ["Si", 0.6236, 0.6264, 0.2829], ["Si", 0.8764, 0.8736, 0.2829], ["Si", 0.9986, 0.0014, 0.2434], ["Si", 0.2514, 0.2486, 0.2434], ["Si", 0.9986, 0.5014, 0.2434], ["Si", 0.2514, 0.7486, 0.2434], ["Si", 0.4986, 0.0014, 0.2434], ["Si", 0.7514, 0.2486, 0.2434], ["Si", 0.4986, 0.5014, 0.2434], ["Si", 0.7514, 0.7486, 0.2434], ["Ge", 0.1236, 0.3736, 0.203], ["Si", 0.3764, 0.1264, 0.203], ["Ge", 0.1236, 0.8736, 0.203], ["Si", 0.3764, 0.6264, 0.203], ["Ge", 0.6236, 0.3736, 0.203], ["Si", 0.8764, 0.1264, 0.203], ["Ge", 0.6236, 0.8736, 0.203], ["Si", 0.8764, 0.6264, 0.203], ["Si", 0.9986, 0.2486, 0.1616], ["Ge", 0.2514, 0.0014, 0.1616], ["Si", 0.9986, 0.7486, 0.1616], ["Ge", 0.2514, 0.5014, 0.1616], ["Si", 0.4986, 0.2486, 0.1616], ["Ge", 0.7514, 0.0014, 0.1616], ["Si", 0.4986, 0.7486, 0.1616], ["Ge", 0.7514, 0.5014, 0.1616], ["Si", 0.1236, 0.1264, 0.1212], ["Si", 0.3764, 0.3736, 0.1212], ["Si", 0.1236, 0.6264, 0.1212], ["Si", 0.3764, 0.8736, 0.1212], ["Si", 0.6236, 0.1264, 0.1212], ["Si", 0.8764, 0.3736, 0.1212], ["Si", 0.6236, 0.6264, 0.1212], ["Si", 0.8764, 0.8736, 0.1212], ["Si", 0.9984, 0.0017, 0.0824], ["Si", 0.2419, 0.2573, 0.086], ["Si", 0.9941, 0.5065, 0.0818], ["Si", 0.2506, 0.7516, 0.0811], ["Si", 0.4977, 0.0021, 0.0818], ["Si", 0.7495, 0.2498, 0.0817], ["Si", 0.4985, 0.5036, 0.0827], ["Si", 0.7471, 0.7534, 0.081], ["Ge", 0.1146, 0.3724, 0.0444], ["Si", 0.3685, 0.1383, 0.0493], ["Ge", 0.1184, 0.8723, 0.0412], ["Si", 0.3848, 0.6358, 0.0421], ["Ge", 0.616, 0.3699, 0.0428], ["Si", 0.8786, 0.1299, 0.0427], ["Ge", 0.6153, 0.8745, 0.0391], ["Si", 0.8778, 0.6351, 0.041], ["Si", 0.0183, 0.2305, 0.0021], ["Ge", 0.2323, 0.0303, 0.0083], ["Si", 0.9745, 0.779, 0.9988], ["Ge", 0.2654, 0.4878, 0.0104], ["Si", 0.4604, 0.2723, 0.0058], ["Ge", 0.7652, 0.9918, 0.0025], ["Si", 0.5224, 0.7281, 0.9959], ["Ge", 0.7309, 0.5158, 0.0062], ["O", 0.9572, 0.0709, 0.7824], ["O", 0.2295, 0.2005, 0.6599], ["O", 0.369, 0.3057, 0.5128], ["O", 0.3686, 0.0597, 0.5105], ["O", 0.3712, 0.3798, 0.9907], ["O", 0.3037, 0.7744, 0.449], ["Ta", 0.8793, 0.3399, 0.5698], ["Ta", 0.0938, 0.783, 0.8175], ["O", 0.6645, 0.2408, 0.8068], ["Ta", 0.0226, 0.5663, 0.5038], ["Ta", 0.2167, 0.517, 0.8604], ["O", 0.7109, 0.4732, 0.7289], ["Si", 0.3038, 0.1751, 0.818], ["O", 0.3791, 0.3893, 0.4149], ["O", 0.2069, 0.6527, 0.8249], ["O", 0.2646, 0.2025, 0.4408], ["O", 0.9115, 0.173, 0.6741], ["O", 0.5558, 0.6748, 0.7179], ["O", 0.8725, 0.8782, 0.9874], ["O", 0.2969, 0.2907, 0.8481], ["O", 0.7209, 0.0574, 0.9574], ["O", 0.323, 0.9979, 0.9664], ["O", 0.4296, 0.8464, 0.8595], ["O", 0.9803, 0.7295, 0.4921], ["Si", 0.1442, 0.8593, 0.6688], ["O", 0.7938, 0.2684, 0.5257], ["O", 0.0338, 0.7864, 0.7668], ["Si", 0.0966, 0.6074, 0.9411], ["O", 0.1991, 0.3955, 0.9043], ["O", 0.1339, 0.6292, 0.4206], ["Ta", 0.6654, 0.3168, 0.7575], ["Ta", 0.3562, 0.4753, 0.5017], ["O", 0.3152, 0.0776, 0.7186], ["Si", 0.2976, 0.1827, 0.5242], ["O", 0.185, 0.5097, 0.4993], ["O", 0.9825, 0.5535, 0.7602], ["O", 0.1438, 0.8404, 0.6208], ["O", 0.2403, 0.8777, 0.8117], ["O", 0.3998, 0.1893, 0.7831], ["O", 0.0275, 0.2921, 0.575], ["O", 0.6968, 0.805, 0.6732], ["O", 0.6683, 0.1626, 0.8895], ["Ta", 0.6977, 0.9593, 0.6988], ["Ta", 0.3476, 0.1524, 0.6221], ["O", 0.0968, 0.1855, 0.7263], ["O", 0.8531, 0.3523, 0.8972], ["Ta", 0.1388, 0.8062, 0.566], ["O", 0.611, 0.6105, 0.4141], ["O", 0.4626, 0.5311, 0.4614], ["O", 0.7714, 0.4426, 0.9626], ["O", 0.4788, 0.2338, 0.6315], ["Si", 0.788, 0.196, 0.6497], ["O", 0.3939, 0.5158, 0.8535], ["Si", 0.2228, 0.2579, 0.8895], ["O", 0.0894, 0.6537, 0.5571], ["O", 0.7891, 0.7247, 0.7433], ["O", 0.4915, 0.1817, 0.9696], ["O", 0.9, 0.0712, 0.4994], ["Ta", 0.5403, 0.809, 0.8989], ["O", 0.6252, 0.6263, 0.9886], ["O", 0.195, 0.9778, 0.4655], ["O", 0.6412, 0.02, 0.7469], ["O", 0.5518, 0.229, 0.7299], ["O", 0.5032, 0.8461, 0.5098], ["O", 0.6984, 0.0804, 0.661], ["Ta", 0.9247, 0.8981, 0.4962], ["Si", 0.892, 0.401, 0.9389], ["Si", 0.1603, 0.1217, 0.4612], ["Si", 0.3687, 0.9304, 0.8243], ["O", 0.4987, 0.9481, 0.6973], ["O", 0.121, 0.1337, 0.9889], ["O", 0.0433, 0.1241, 0.4328], ["Si", 0.7879, 0.1668, 0.4925], ["O", 0.8604, 0.9722, 0.7149], ["O", 0.2867, 0.1768, 0.5715], ["O", 0.9313, 0.9158, 0.4402], ["O", 0.1631, 0.631, 0.8994], ["O", 0.476, 0.7641, 0.6487], ["Si", 0.588, 0.704, 0.6722], ["O", 0.7288, 0.3176, 0.6708], ["O", 0.6393, 0.4128, 0.8629], ["O", 0.4012, 0.5489, 0.5442], ["O", 0.9721, 0.6728, 0.8389], ["O", 0.6962, 0.8118, 0.4437], ["O", 0.5037, 0.0143, 0.9192], ["Si", 0.4069, 0.8836, 0.6654], ["Ta", 0.6279, 0.9145, 0.482], ["Ta", 0.7594, 0.2754, 0.8552], ["O", 0.7878, 0.233, 0.4497], ["O", 0.4483, 0.9513, 0.785], ["O", 0.1148, 0.9977, 0.6824], ["Ta", 0.5552, 0.5373, 0.8386], ["O", 0.1083, 0.1721, 0.8793], ["O", 0.0812, 0.4522, 0.8349], ["O", 0.9154, 0.4889, 0.5358], ["O", 0.2007, 0.5676, 0.9714], ["O", 0.5907, 0.6608, 0.8816], ["O", 0.0446, 0.7699, 0.6878], ["O", 0.2812, 0.8325, 0.6843], ["Ta", 0.6535, 0.616, 0.7611], ["O", 0.7694, 0.8652, 0.5136], ["O", 0.0347, 0.923, 0.8476], ["O", 0.8606, 0.3695, 0.8189], ["O", 0.272, 0.8327, 0.5332], ["O", 0.3756, 0.9829, 0.6317], ["O", 0.9726, 0.4997, 0.454], ["O", 0.0392, 0.7332, 0.9588], ["O", 0.9583, 0.2938, 0.9645], ["O", 0.3156, 0.1881, 0.9188], ["Ta", 0.3428, 0.902, 0.4859], ["O", 0.666, 0.0778, 0.4949], ["Ta", 0.93, 0.5244, 0.812], ["O", 0.6267, 0.1066, 0.4139], ["Si", 0.6533, 0.045, 0.9156], ["O", 0.4797, 0.9587, 0.445], ["O", 0.7638, 0.5829, 0.8075], ["O", 0.8981, 0.5711, 0.6872], ["Ta", 0.7727, 0.4811, 0.663], ["O", 0.5508, 0.6764, 0.8011], ["O", 0.5734, 0.4563, 0.7855], ["O", 0.8217, 0.2478, 0.7447], ["O", 0.8769, 0.1446, 0.8526], ["O", 0.0232, 0.9081, 0.5447], ["Si", 0.4018, 0.0975, 0.9421], ["Ta", 0.0267, 0.0884, 0.8342], ["O", 0.8415, 0.4583, 0.6148], ["Ta", 0.9464, 0.689, 0.7264], ["O", 0.6385, 0.5808, 0.6523], ["Si", 0.1903, 0.1182, 0.6971], ["O", 0.1672, 0.1451, 0.8046], ["O", 0.8007, 0.2181, 0.604], ["O", 0.4871, 0.7773, 0.9516], ["O", 0.1596, 0.1761, 0.5057], ["Ta", 0.4679, 0.0745, 0.7456], ["O", 0.9834, 0.5159, 0.9381], ["Ta", 0.9335, 0.1284, 0.7298], ["O", 0.3523, 0.0618, 0.8455], ["O", 0.6819, 0.9065, 0.8976]]}, "structure_after_r2scan": {"lattice_angstrom": [[10.99, 0.0, 0.0], [0.0, 10.99, 0.0], [0.0, 0.0, 33.994]], "sites_fractional": [["Si", 0.9924, 0.0086, 0.4042], ["Si", 0.2901, 0.2824, 0.398], ["Si", 0.0232, 0.5358, 0.4069], ["Si", 0.2392, 0.732, 0.4042], ["Si", 0.515, 0.0193, 0.3975], ["Si", 0.7302, 0.2146, 0.4027], ["Si", 0.4915, 0.5085, 0.409], ["Si", 0.7003, 0.7253, 0.4005], ["Ge", 0.1174, 0.3758, 0.3679], ["Si", 0.3806, 0.1342, 0.3594], ["Ge", 0.1274, 0.8814, 0.3675], ["Si", 0.3751, 0.6244, 0.3643], ["Ge", 0.623, 0.376, 0.3702], ["Si", 0.8706, 0.121, 0.3615], ["Ge", 0.611, 0.8693, 0.3586], ["Si", 0.8742, 0.6364, 0.3682], ["Si", 0.999, 0.2497, 0.324], ["Ge", 0.2517, 0.0018, 0.323], ["Si", 0.9998, 0.7541, 0.3251], ["Ge", 0.247, 0.4993, 0.3238], ["Si", 0.5095, 0.2562, 0.3224], ["Ge", 0.7477, 0.9965, 0.3211], ["Si", 0.4894, 0.7427, 0.3206], ["Ge", 0.7532, 0.5007, 0.3262], ["Si", 0.1236, 0.1264, 0.2829], ["Si", 0.3764, 0.3736, 0.2829], ["Si", 0.1236, 0.6264, 0.2829], ["Si", 0.3764, 0.8736, 0.2829], ["Si", 0.6236, 0.1264, 0.2829], ["Si", 0.8764, 0.3736, 0.2829], ["Si", 0.6236, 0.6264, 0.2829], ["Si", 0.8764, 0.8736, 0.2829], ["Si", 0.9986, 0.0014, 0.2434], ["Si", 0.2514, 0.2486, 0.2434], ["Si", 0.9986, 0.5014, 0.2434], ["Si", 0.2514, 0.7486, 0.2434], ["Si", 0.4986, 0.0014, 0.2434], ["Si", 0.7514, 0.2486, 0.2434], ["Si", 0.4986, 0.5014, 0.2434], ["Si", 0.7514, 0.7486, 0.2434], ["Ge", 0.1236, 0.3736, 0.203], ["Si", 0.3764, 0.1264, 0.203], ["Ge", 0.1236, 0.8736, 0.203], ["Si", 0.3764, 0.6264, 0.203], ["Ge", 0.6236, 0.3736, 0.203], ["Si", 0.8764, 0.1264, 0.203], ["Ge", 0.6236, 0.8736, 0.203], ["Si", 0.8764, 0.6264, 0.203], ["Si", 0.9986, 0.2486, 0.1616], ["Ge", 0.2514, 0.0014, 0.1616], ["Si", 0.9986, 0.7486, 0.1616], ["Ge", 0.2514, 0.5014, 0.1616], ["Si", 0.4986, 0.2486, 0.1616], ["Ge", 0.7514, 0.0014, 0.1616], ["Si", 0.4986, 0.7486, 0.1616], ["Ge", 0.7514, 0.5014, 0.1616], ["Si", 0.1236, 0.1264, 0.1212], ["Si", 0.3764, 0.3736, 0.1212], ["Si", 0.1236, 0.6264, 0.1212], ["Si", 0.3764, 0.8736, 0.1212], ["Si", 0.6236, 0.1264, 0.1212], ["Si", 0.8764, 0.3736, 0.1212], ["Si", 0.6236, 0.6264, 0.1212], ["Si", 0.8764, 0.8736, 0.1212], ["Si", 0.003, 0.997, 0.082], ["Si", 0.2436, 0.2552, 0.0849], ["Si", 0.9974, 0.5028, 0.081], ["Si", 0.2537, 0.7483, 0.0805], ["Si", 0.5002, 0.9993, 0.0812], ["Si", 0.7528, 0.2464, 0.0811], ["Si", 0.503, 0.499, 0.082], ["Si", 0.7493, 0.7504, 0.0803], ["Ge", 0.1169, 0.3695, 0.0415], ["Si", 0.3714, 0.1352, 0.0483], ["Ge", 0.1231, 0.8681, 0.0392], ["Si", 0.3872, 0.6295, 0.0411], ["Ge", 0.6213, 0.3655, 0.0406], ["Si", 0.8838, 0.1246, 0.042], ["Ge", 0.6186, 0.8715, 0.0371], ["Si", 0.8801, 0.6306, 0.0395], ["Si", 0.0224, 0.222, 0.0], ["Ge", 0.2369, 0.0275, 0.0069], ["Si", 0.9795, 0.7713, 0.9969], ["Ge", 0.2725, 0.4811, 0.0078], ["Si", 0.4645, 0.2671, 0.0044], ["Ge", 0.7763, 0.9826, 0.002], ["Si", 0.5272, 0.7192, 0.9953], ["Ge", 0.7362, 0.5107, 0.0032], ["O", 0.9812, 0.0528, 0.7756], ["O", 0.2522, 0.1937, 0.6569], ["O", 0.3694, 0.3091, 0.5121], ["O", 0.3727, 0.0648, 0.5049], ["O", 0.3761, 0.3722, 0.987], ["O", 0.3037, 0.7766, 0.4459], ["Ta", 0.8858, 0.3342, 0.567], ["Ta", 0.1098, 0.7637, 0.8148], ["O", 0.6721, 0.2178, 0.8061], ["Ta", 0.0284, 0.5667, 0.5013], ["Ta", 0.2206, 0.4985, 0.8591], ["O", 0.7269, 0.4624, 0.7278], ["Si", 0.3184, 0.1618, 0.8156], ["O", 0.378, 0.3917, 0.411], ["O", 0.2162, 0.6261, 0.82], ["O", 0.2672, 0.2016, 0.4376], ["O", 0.9243, 0.164, 0.669], ["O", 0.5741, 0.6667, 0.7168], ["O", 0.88, 0.8707, 0.9827], ["O", 0.3057, 0.2769, 0.8454], ["O", 0.7323, 0.0525, 0.9567], ["O", 0.3315, 0.9907, 0.9654], ["O", 0.4513, 0.8362, 0.8577], ["O", 0.9782, 0.727, 0.4886], ["Si", 0.1517, 0.8598, 0.6674], ["O", 0.797, 0.2681, 0.5227], ["O", 0.0571, 0.7678, 0.7634], ["Si", 0.1054, 0.5957, 0.9394], ["O", 0.2027, 0.3759, 0.9016], ["O", 0.1345, 0.6321, 0.4162], ["Ta", 0.6889, 0.3035, 0.759], ["Ta", 0.3627, 0.4781, 0.4985], ["O", 0.3339, 0.0747, 0.7166], ["Si", 0.3004, 0.1834, 0.5216], ["O", 0.1926, 0.5157, 0.4946], ["O", 0.9944, 0.5367, 0.7576], ["O", 0.1471, 0.8498, 0.6193], ["O", 0.26, 0.8546, 0.8113], ["O", 0.417, 0.1795, 0.7816], ["O", 0.0332, 0.2833, 0.5706], ["O", 0.7085, 0.7975, 0.6689], ["O", 0.6888, 0.1426, 0.8864], ["Ta", 0.7128, 0.9492, 0.6958], ["Ta", 0.3646, 0.1413, 0.6179], ["O", 0.1139, 0.1925, 0.7218], ["O", 0.8644, 0.3448, 0.8934], ["Ta", 0.1435, 0.8112, 0.5644], ["O", 0.6145, 0.6112, 0.4095], ["O", 0.4689, 0.5294, 0.4576], ["O", 0.7774, 0.4404, 0.9583], ["O", 0.4984, 0.2226, 0.6218], ["Si", 0.7974, 0.1869, 0.6464], ["O", 0.3997, 0.5003, 0.8528], ["Si", 0.2334, 0.2398, 0.8871], ["O", 0.0966, 0.6593, 0.553], ["O", 0.806, 0.7141, 0.7387], ["O", 0.5002, 0.1768, 0.9679], ["O", 0.9013, 0.0706, 0.4951], ["Ta", 0.5536, 0.7961, 0.8992], ["O", 0.6309, 0.6208, 0.9842], ["O", 0.1951, 0.9784, 0.4628], ["O", 0.6574, 0.0075, 0.7444], ["O", 0.5747, 0.2203, 0.7299], ["O", 0.504, 0.8472, 0.5065], ["O", 0.7091, 0.0706, 0.6578], ["Ta", 0.9268, 0.8968, 0.4932], ["Si", 0.8984, 0.3908, 0.937], ["Si", 0.1627, 0.1229, 0.4586], ["Si", 0.3856, 0.9161, 0.8229], ["O", 0.5117, 0.9397, 0.6953], ["O", 0.1271, 0.129, 0.9849], ["O", 0.0464, 0.1255, 0.4297], ["Si", 0.79, 0.167, 0.4891], ["O", 0.8761, 0.964, 0.7092], ["O", 0.2913, 0.1626, 0.5687], ["O", 0.9341, 0.9147, 0.437], ["O", 0.1653, 0.6165, 0.8957], ["O", 0.4856, 0.7519, 0.6482], ["Si", 0.6014, 0.6949, 0.6709], ["O", 0.7398, 0.3083, 0.6678], ["O", 0.6473, 0.3975, 0.8601], ["O", 0.4105, 0.557, 0.5395], ["O", 0.9849, 0.6587, 0.8358], ["O", 0.698, 0.8152, 0.44], ["O", 0.5165, 0.0059, 0.9184], ["Si", 0.4192, 0.8752, 0.6635], ["Ta", 0.6307, 0.9141, 0.4794], ["Ta", 0.7694, 0.2619, 0.8535], ["O", 0.7886, 0.2352, 0.4466], ["O", 0.4623, 0.9399, 0.7829], ["O", 0.1267, 0.9985, 0.6832], ["Ta", 0.56, 0.5257, 0.8388], ["O", 0.1232, 0.1507, 0.8748], ["O", 0.0837, 0.4318, 0.8328], ["O", 0.9248, 0.4837, 0.5333], ["O", 0.2188, 0.5581, 0.9659], ["O", 0.6023, 0.6473, 0.8802], ["O", 0.0519, 0.7683, 0.6853], ["O", 0.2898, 0.8301, 0.6813], ["Ta", 0.6674, 0.6017, 0.7605], ["O", 0.7714, 0.8653, 0.511], ["O", 0.0457, 0.9081, 0.8422], ["O", 0.8493, 0.364, 0.8108], ["O", 0.2742, 0.8414, 0.531], ["O", 0.3938, 0.9722, 0.6284], ["O", 0.9778, 0.4996, 0.4515], ["O", 0.0451, 0.7192, 0.9573], ["O", 0.9561, 0.2784, 0.9618], ["O", 0.3296, 0.1728, 0.9152], ["Ta", 0.3449, 0.904, 0.4829], ["O", 0.6676, 0.079, 0.4909], ["Ta", 0.941, 0.5105, 0.8089], ["O", 0.6285, 0.1069, 0.4101], ["Si", 0.6664, 0.0316, 0.9156], ["O", 0.4806, 0.9588, 0.4417], ["O", 0.7814, 0.5876, 0.8042], ["O", 0.9181, 0.5563, 0.6841], ["Ta", 0.7855, 0.4713, 0.6616], ["O", 0.5555, 0.6572, 0.7994], ["O", 0.594, 0.4442, 0.785], ["O", 0.8392, 0.2302, 0.7408], ["O", 0.8954, 0.1437, 0.8437], ["O", 0.0271, 0.907, 0.5408], ["Si", 0.4134, 0.0877, 0.9417], ["Ta", 0.0433, 0.073, 0.8288], ["O", 0.8491, 0.4496, 0.6125], ["Ta", 0.9614, 0.6753, 0.7235], ["O", 0.6512, 0.5715, 0.6506], ["Si", 0.2106, 0.1186, 0.6954], ["O", 0.1846, 0.1296, 0.7996], ["O", 0.8066, 0.2098, 0.6005], ["O", 0.4895, 0.7676, 0.9503], ["O", 0.1627, 0.1792, 0.5028], ["Ta", 0.4866, 0.0652, 0.7446], ["O", 0.9971, 0.499, 0.9359], ["Ta", 0.9557, 0.1182, 0.7243], ["O", 0.3647, 0.0481, 0.8429], ["O", 0.695, 0.8924, 0.8984]]}, "definitions": "The barrier for holes is the channel's valence edge less the insulator's, and that for electrons is the insulator's conduction edge less the channel's. By our own rule, the glass's valence edge passes over one filled level for every 20 anions, which in oxides usually puts it 0.2 to 0.7 eV under the highest, and with nitrogen can put it further. Its conduction edge passes over up to as many empty levels that are spread over fewer than ten atoms.", "run_times": ["r²SCAN and HSE06 on the channel's crystal in our DFT code (8 atoms): 120 s on 16 vCPUs (Intel Xeon).", "melt, quench and vibrations of the glass with PET-MAD, 6 runs (99 atoms): 1,942 to 2,043 s each on 4 vCPUs (AMD EPYC).", "r²SCAN relaxation of the glass in our DFT code, 6 runs (99 atoms): 217 to 488 s each on 16 vCPUs (AMD EPYC, Intel Xeon).", "levels of the glass in our DFT code, once with HSE06 and twice with dielectric-dependent PBE0, 6 runs (99 atoms): 219 to 528 s each on 16 vCPUs (AMD EPYC, Intel Xeon).", "melt and quench of the insulator on the channel with PET-MAD, 10 runs (226 atoms): 514 to 2,486 s each on 16 vCPUs (AMD EPYC, Intel Xeon).", "r²SCAN relaxation of the stack in our DFT code, 10 runs (226 atoms): 170 to 491 s each on 16 vCPUs (AMD EPYC, Intel Xeon)."]}